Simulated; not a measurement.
{"formula": "La2CdIrO6", "space_group": "P2_1/c", "property": "electric field gradients and quadrupole couplings", "method": {"name": "r²SCAN", "program": "dft", "known_error": "These runs use the DFT code's usual PAW data, as the ground state did."}, "notes": ["The gradients are for atoms at rest. Vzz is the tensor's principal value of largest size. A coupling is the size of eQVzz/h, for the isotope's tabulated quadrupole moment Q (Stone, IAEA, INDC(NDS)-0833, 2021). A site's number counts its element's sites in the structure's order.", "Spin–orbit coupling is left out, which can move the gradients at and beside Ir. In our tests it moved some heavy elements' by next to nothing, and Bi's in Bi₂Se₃ by over half.", "The gradients are those of the magnetic state, whose order, uneven filling of the orbitals or slight distortion can give a site a gradient or an asymmetry that the structure's symmetry forbids. Where it makes a site's atoms differ, the largest is given. An NQR line leaves out the hyperfine field of that order, which would split it.", "The gradient at Ir depends on how its open d shell is filled, which spin–orbit coupling, left out here, can change. In our tests on four salts of Fe with nearly degenerate d orbitals, the splittings were mostly 1.6 to 3 times too large.", "The remaining notes are on the crystal's structure and ground state.", "The magnetic orders were compared without spin–orbit coupling, which is strong on Ir, and can change which is lowest.", "r²SCAN can choose the wrong magnetic order, or give one to a crystal that really has none."], "caution": "The crystal's structure or ground state is in some doubt; see the notes after the results.", "values": {"sites": {"La": {"Vzz_1e21_V_per_m2": -11.1, "asymmetry": 0.19, "isotope": "139La", "quadrupole_coupling_size_MHz": 55.1, "highest_NQR_line_MHz": 11.8}, "Cd": {"Vzz_1e21_V_per_m2": 4.46, "asymmetry": 0.72}, "Ir": {"Vzz_1e21_V_per_m2": -30.3, "asymmetry": 0.13, "Vzz_axis": "towards a neighbouring O", "isotope": "191Ir", "quadrupole_coupling_size_MHz": 597, "highest_NQR_line_MHz": 299}, "O1": {"Vzz_1e21_V_per_m2": 8.48, "asymmetry": 0.47, "isotope": "17O", "quadrupole_coupling_size_MHz": 5.25, "highest_NQR_line_MHz": 1.51}, "O2": {"Vzz_1e21_V_per_m2": 9.86, "asymmetry": 0.08, "isotope": "17O", "quadrupole_coupling_size_MHz": 6.1, "highest_NQR_line_MHz": 1.83}, "O3": {"Vzz_1e21_V_per_m2": 8.52, "asymmetry": 0.37, "isotope": "17O", "quadrupole_coupling_size_MHz": 5.27, "highest_NQR_line_MHz": 1.54}}}, "structure": {"cell": {"a": 5.641, "b": 5.991, "c": 9.85, "beta": 125}, "sites": [["La", "4e", 0.27, 0.0659, 0.7483], ["Cd", "2a", 0, 0, 0], ["Ir", "2d", 0.5, 0, 0.5], ["O", "4e", 0.1541, 0.0398, 0.2663], ["O", "4e", 0.2561, 0.6852, 0.0553], ["O", "4e", 0.391, 0.2161, 0.0604]], "relaxed_in": "r²SCAN", "starting_structure": "a calculated one from the Alexandria database"}, "ground_state": {"method": "r²SCAN", "program": "dft", "energy_above_hull_meV_per_atom": 26, "magnetic_order": "antiferromagnetic", "kind_of_order_is_decided_in_this_method": false}, "notes_on_the_results": {"notes": ["Among the atoms of Ir, Vzz lies along 2 different directions.", "By Löwdin's projections in the DFT code, Ir's d orbitals hold 7.02 electrons, and dxy + dx²−y² − (dxz + dyz)/2 − dz² is −0.53, with z along the axis of Vzz. These counts move charge from anions to cations, so they compare only between sites with like neighbours, and to about 0.03 electron. A positive imbalance makes Vzz more positive, but uneven p orbitals, which aren't counted, often outweigh it.", "The gradient at Ir is less sure than the known error says.", "The remaining notes are on the crystal's structure and ground state.", "The magnetic order is undecided, since the lowest states are too close to rank with confidence.", "The gap depends on the order: in r²SCAN and on the same k-points, another state, with a net moment of 1.0 μB per formula unit, has a gap that is 0.13 eV narrower.", "Without a U, the gap in r²SCAN of a compound with moments on an open d shell can be several times too narrow.", "We don't give the band gap with spin–orbit coupling, which is in doubt."]}, "run_times": {"this_property": ["r²SCAN single point with electric field gradients (40 atoms, 80 k-points, spin-polarised): 2.2 min on 16 vCPUs (Intel Xeon).", "r²SCAN single point (40 atoms, 80 k-points, spin-polarised): 94 s on 16 vCPUs (Intel Xeon).", "Together these used 61 vCPU-minutes."]}}